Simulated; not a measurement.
{"formula": "MgMn2V4O12", "space_group": "C2", "property": "Bader charges", "method": {"name": "r²SCAN+U (U = 1.7 eV on Mn and 1 eV on V), with Bader's analysis of the density", "program": "our DFT code", "known_error": "In our tests on over 100 crystals, our DFT code's and VASP's mean charges of an element differed by 0.01 e in the median, and by about 0.3 e at most, in perchlorates, where our DFT code's match a calculation with all the electrons."}, "notes": ["Sites are numbered by element in the order of the structure's list, and are given only where an element's atoms differ by 0.05 e or more.", "A Bader charge is not an oxidation state: in a salt it's usually smaller, and in an alloy it also counts how the atoms share the space.", "Our own script averages the atoms' charges, and gives any maximum of the density on a bond between two like atoms of a non-metal or metalloid to those atoms.", "The remaining notes are on the crystal's structure and ground state.", "In our tests on oxides, the gap in r²SCAN with a U missed measured ones by 0.5 eV on average, and was about as often too wide as too narrow.", "r²SCAN+U can choose the wrong magnetic order, or give one to a crystal that really has none."], "values": {"mean_charges_e": {"Mg": 1.77, "Mn": 1.63, "V": 2.21, "O": -1.15}, "charges_of_unlike_sites_e": {"V1": 2.27, "V2": 2.14, "O1": -1.33, "O2": -1.11, "O3": -1.17, "O4": -1.06, "O5": -1.2, "O6": -1.06}, "mean_basin_volumes_Å3": {"Mg": 5.1, "Mn": 9.7, "V": 8.1, "O": 16.0}}, "structure": {"cell": {"a": 10.759, "b": 8.959, "c": 5.654, "beta": 113.76}, "sites": [["Mg", "2a", 0, -0.0051, 0], ["Mn", "2a", 0, 0.3547, 0], ["Mn", "2b", 0, 0.179, 0.5], ["V", "4c", 0.2055, 0.8512, 0.4476], ["V", "4c", 0.21, 0.6588, 0.9543], ["O", "4c", 0.1079, 0.1617, 0.9134], ["O", "4c", 0.1224, 0.3488, 0.4191], ["O", "4c", 0.126, 0.0193, 0.4134], ["O", "4c", 0.1419, 0.4978, 0.9803], ["O", "4c", 0.1425, 0.8057, 0.1144], ["O", "4c", 0.1491, 0.7348, 0.6238]], "relaxed_in": "r²SCAN+U (U = 1.7 eV on Mn and 1 eV on V)", "starting_structure": "a calculated one from the Materials Project"}, "ground_state": {"method": "r²SCAN+U", "program": "our DFT code", "energy_above_hull_meV_per_atom": 87, "magnetic_order": "antiferromagnetic"}, "run_times": {"this_property": ["Our DFT code, r²SCAN+U single point with Bader charges (38 atoms, 84 k-points, spin-polarised): 3.5 min on 16 vCPUs (AMD EPYC)."]}}